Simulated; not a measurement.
{"formula": "Li2AgAsO4", "space_group": "I-42m", "property": "orbital make-up of the electronic states", "method": {"name": "r²SCAN, with Löwdin's projections of the states", "program": "our DFT code", "known_error": "In our tests on 61 crystals, our DFT code and VASP agreed within 0.05 eV on a centre and 1 point on a share nine times in ten, but another choice of orbitals often changes a share by 10 to 60% of itself, and typically moves a centre by 0.1 eV, or by 0.3 for an early metal's d and 0.7 for a metal's p."}, "notes": ["Our DFT code projects the states on free atoms' orbitals, made orthogonal by Löwdin's method, and our own script averages over energy, so counts and shares are approximate.", "A shell's centre is the mean energy of the middle 80% of its filled states, over all its element's atoms, and its marks are the means around their 10% and 90% points. Its count includes its share of the bonds, so a formally empty shell has one too.", "What a shell has below the lowest energy that is counted, as in the 2s bands of N, O and F, is left out, so its count can be short.", "Energies are from the valence-band top, and states are counted down to −12 eV, or −17 for As 4s. A shell may have gaps between its marks, so its centre is a mean and needn't be a level. Weight in a distant band can pull a mark far out, and the centre too.", "The shares of the highest filled and the lowest empty state are means over any states that are degenerate with them. Those within 0.3 eV can differ, since a flatter band nearby can outweigh that state.", "The remaining notes are on the crystal's structure and ground state.", "r²SCAN puts Cu's and Ag's filled d levels too high, so such a compound's gap is typically 0.8 to 1.5 eV too narrow, and can close."], "caution": "Some of these results are doubtful; see the notes after them.", "values": {"filled_shells": {"Ag 4d": {"electrons_per_atom": 9.9, "centre_eV": -1.66, "lower_mark_eV": -3.5, "upper_mark_eV": -0.6}, "As 4s": {"electrons_per_atom": 0.5, "centre_eV": -9.25, "lower_mark_eV": -9.3, "upper_mark_eV": -8.9}, "As 4p": {"electrons_per_atom": 1.2, "centre_eV": -5.78, "lower_mark_eV": -6.2, "upper_mark_eV": -4.1}, "O 2p": {"electrons_per_atom": 5.1, "centre_eV": -3.58, "lower_mark_eV": -6.5, "upper_mark_eV": -1.5}}, "shares_within_0.3_eV_of_the_valence_band_top_percent": {"Ag 4d": 56, "O 2p": 42, "the rest": 2}, "shares_within_0.3_eV_of_the_conduction_band_bottom_percent": {"O 2p": 10, "As 4s": 5, "Ag 4d": 1, "the rest": 83}, "shares_of_the_highest_filled_state_percent": {"Ag 4d": 54, "O 2p": 45, "the rest": 1}, "shares_of_the_lowest_empty_state_percent": {"O 2p": 7, "As 4s": 5, "Ag 4d": 1, "the rest": 86}}, "structure": {"cell": {"a": 4.942, "c": 7.62}, "sites": [["Li", "4d", 0, 0.5, 0.25], ["Ag", "2a", 0, 0, 0], ["As", "2b", 0, 0, 0.5], ["O", "8i", 0.1956, 0.1956, 0.368]], "relaxed_in": "r²SCAN", "starting_structure": "a calculated one from the Alexandria database"}, "ground_state": {"method": "r²SCAN", "program": "our DFT code", "energy_above_hull_meV_per_atom": 22, "magnetic_order": "none"}, "notes_on_the_results": {"notes": ["The rest of the states lies in shells that aren't named, such as most elements' outer s, or in no orbital, as between the atoms. At the conduction-band bottom it is so large that the named shells are a poor description. Most metals' empty p shells aren't projected on, so their neighbours' counts and shares take in part of that weight."]}, "run_times": {"this_property": ["Our DFT code, r²SCAN single point with density of states (8 atoms, 7×7×7 k-mesh, 15×15×15 k-mesh for the density of states): 15 s on 16 vCPUs (Intel Xeon)."]}}